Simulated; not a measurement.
{"formula": "Bi4Cu3V2O14", "space_group": "P-1", "property": "orbital make-up of the electronic states", "method": {"name": "r²SCAN+U (U = 3 eV on Cu and 1 eV on V), with Löwdin's projections of the states", "program": "our DFT code", "known_error": "In our tests on eleven compounds of Cr to Ni, VASP's U, which acts on other orbitals than our DFT code's, gave the d states 1 to 9 points more of the valence edge, in one made the lowest empty state another band's, and moved the d states' centre up by up to 0.4 eV and the anion's p down by up to 0.6 in the five where those were compared, while another choice of orbitals often changes a share by 10 to 60% of itself."}, "notes": ["Our DFT code projects the states on free atoms' orbitals, made orthogonal by Löwdin's method, and our own script averages over energy, so counts and shares are approximate.", "A shell's centre is the mean energy of the middle 80% of its filled states, over all its element's atoms, and its marks are the means around their 10% and 90% points. Its count includes its share of the bonds, so a formally empty shell has one too.", "What a shell has below the lowest energy that is counted, as in the 2s bands of N, O and F, is left out, so its count can be short.", "Energies are from the valence-band top, and states are counted down to −12 eV, or −17 for Bi 6s. A shell may have gaps between its marks, so its centre is a mean and needn't be a level. Weight in a distant band can pull a mark far out, and the centre too.", "The U lowers the filled states of the shell that it acts on and raises the empty ones, so these figures depend on its size.", "The shares of the highest filled and the lowest empty state are means over any states that are degenerate with them. Those within 0.3 eV can differ, since a flatter band nearby can outweigh that state.", "The rest of the states lies in shells that aren't named, such as most elements' outer s, or in no orbital, as between the atoms. Most metals' empty p shells aren't projected on, so their neighbours' counts and shares take in part of that weight.", "These states are calculated without spin–orbit coupling, which would split Bi 6p.", "The remaining notes are on the crystal's structure and ground state.", "In our tests on ten oxides and oxychlorides of divalent Cu, the gap in r²SCAN with a U missed measured ones by 0.4 eV on average, and was from 1.0 too narrow to 0.4 too wide.", "r²SCAN+U can choose the wrong magnetic order, or give one to a crystal that really has none.", "Where Cu is beyond divalent, the gap and the moments can be false: r²SCAN with a U gave both to LaCuO₃, whose films are paramagnetic metals (Wang et al., arXiv:2504.07369, 2025)."], "caution": "The crystal's structure or ground state is in some doubt; see the notes after the results.", "values": {"filled_shells": {"Bi 6s": {"electrons_per_atom": 1.8, "centre_eV": -8.41, "lower_mark_eV": -10.2, "upper_mark_eV": -1.5}, "Bi 6p": {"electrons_per_atom": 1.3, "centre_eV": -3.73, "lower_mark_eV": -5.5, "upper_mark_eV": -1.3}, "Cu 3d": {"electrons_per_atom": 9.2, "centre_eV": -3.49, "lower_mark_eV": -5.5, "upper_mark_eV": -1.6}, "V 3d": {"electrons_per_atom": 3.0, "centre_eV": -3.51, "lower_mark_eV": -5.1, "upper_mark_eV": -1.9}, "O 2p": {"electrons_per_atom": 5.0, "centre_eV": -2.77, "lower_mark_eV": -5.3, "upper_mark_eV": -0.9}}, "shares_within_0.3_eV_of_the_valence_band_top_percent": {"O 2p": 70, "Cu 3d": 21, "Bi 6p": 2, "V 3d": 1, "Bi 6s": 1, "the rest": 4}, "shares_within_0.3_eV_of_the_conduction_band_bottom_percent": {"Cu 3d": 58, "O 2p": 23, "V 3d": 9, "Bi 6p": 3, "the rest": 7}, "shares_of_the_highest_filled_state_percent": {"O 2p": 71, "Cu 3d": 23, "Bi 6p": 2, "Bi 6s": 1, "the rest": 3}, "shares_of_the_lowest_empty_state_percent": {"Cu 3d": 60, "O 2p": 21, "V 3d": 7, "Bi 6p": 5, "the rest": 8}}, "structure": {"cell": {"a": 5.315, "b": 8.095, "c": 7.97, "alpha": 105.33, "beta": 109.78, "gamma": 90.07}, "sites": [["Bi", "2i", 0.0922, 0.7001, 0.2032], ["Bi", "2i", 0.4096, 0.6368, 0.8439], ["Cu", "1a", 0, 0, 0], ["Cu", "2i", 0.4195, 0.0223, 0.7794], ["V", "2i", 0.1694, 0.2466, 0.4272], ["O", "2i", 0.1442, 0.8435, 0.6112], ["O", "2i", 0.1212, 0.4053, 0.318], ["O", "2i", 0.2194, 0.1435, 0.9282], ["O", "2i", 0.2461, 0.4951, -0.0014], ["O", "2i", 0.2646, 0.8309, 0.0427], ["O", "2i", 0.3269, 0.3282, 0.6652], ["O", "2i", 0.3416, 0.0917, 0.339]], "relaxed_in": "r²SCAN+U (U = 3 eV on Cu and 1 eV on V)", "starting_structure": "a calculated one from the Alexandria database"}, "ground_state": {"method": "r²SCAN+U", "program": "our DFT code", "energy_above_hull_meV_per_atom": 0, "magnetic_order": "antiferromagnetic"}, "notes_on_the_results": {"notes": ["The remaining notes are on the crystal's structure and ground state.", "The crystal's relaxation moved far from the starting structure.", "The electrons with a U may settle in several states, and this is the lowest that a search found in this cell."]}, "run_times": {"this_property": ["Our DFT code, r²SCAN+U single point with density of states (46 atoms, 48 k-points, 336-point k-mesh for the density of states, spin-polarised): 5.5 min on 16 vCPUs (AMD EPYC)."]}}